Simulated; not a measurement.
{"formula": "C6H13NO4", "space_group": "P2/c", "property": "Bader charges", "method": {"name": "r²SCAN+rVV10, with Bader's analysis of the density", "program": "our DFT code", "known_error": "In our tests on over 100 crystals, our DFT code's and VASP's mean charges of an element differed by 0.01 e in the median, and by about 0.3 e at most, in perchlorates, where our DFT code's match a calculation with all the electrons."}, "notes": ["Sites are numbered by element in the order of the structure's list, and are given only where an element's atoms differ by 0.05 e or more.", "A Bader charge is not an oxidation state: in a salt it's usually smaller, and in an alloy it also counts how the atoms share the space.", "Our own script averages the atoms' charges, and gives any maximum of the density on a bond between two like atoms of a non-metal or metalloid to those atoms.", "The remaining notes are on the crystal's structure and ground state.", "The gap in r²SCAN+rVV10 is typically 20 to 30% too narrow, by our tests."], "caution": "The crystal's structure or ground state is in some doubt; see the notes after the results.", "values": {"mean_charges_e": {"C": 0.67, "H": 0.16, "O": -1.25, "N": -1.12}, "charges_of_unlike_sites_e": {"C1": 1.73, "C2": -0.02, "C3": 0.3, "H1": 0.66, "H2": 0.01, "H3": 0.03, "H4": 0.07, "H5": 0.5, "H6": 0.02, "H7": 0.08}, "mean_basin_volumes_Å3": {"C": 7.9, "H": 5.7, "O": 17.0, "N": 10.2}}, "structure": {"cell": {"a": 6.652, "b": 5.51, "c": 13.325, "beta": 117.97}, "sites": [["C", "4g", 0.0437, 0.3735, 0.0265], ["C", "4g", 0.3398, 0.2517, 0.8842], ["C", "4g", 0.3972, 0.0995, 0.8069], ["H", "2a", 0, 0, 0], ["H", "4g", 0.2211, 0.398, 0.838], ["H", "4g", 0.2605, 0.137, 0.9225], ["H", "4g", 0.2481, 0.0124, 0.7393], ["H", "4g", 0.3765, 0.3635, 0.6908], ["H", "4g", 0.4934, 0.3311, 0.9524], ["H", "4g", 0.4791, -0.0414, 0.6463], ["O", "4g", 0.0813, 0.1977, 0.5336], ["O", "4g", 0.2187, 0.3565, 0.1178], ["N", "2f", 0.5, 0.7494, 0.25]], "relaxed_in": "r²SCAN+rVV10", "starting_structure": "a measured one from the Crystallography Open Database"}, "ground_state": {"method": "r²SCAN+rVV10", "program": "our DFT code", "energy_above_hull_meV_per_atom": 110, "magnetic_order": "none"}, "notes_on_the_results": {"notes": ["The basins leave out 7% of the cell, where the density is under 0.001 electrons per bohr³.", "The remaining notes are on the crystal's structure and ground state.", "Its volume ends 8% smaller than in the measured structure from which it began. The calculation leaves out thermal and zero-point expansion.", "Learned potentials relaxed some other structures of this formula and put them higher, and DFT didn't calculate them, so one may still be lower."]}, "run_times": {"this_property": ["Our DFT code, r²SCAN+rVV10 single point with Bader charges (48 atoms, 100 k-points): 21 s on 16 vCPUs (AMD EPYC)."]}}